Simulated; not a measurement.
{"title": "The residual resistivity of TaN (rock salt) with C on sites of N, 2.9 for each 100 of all its sites, which is 6% of its N sites: a null result", "composition, at.%": {"Ta": 50.0, "N": 47.1, "C": 2.9}, "the perfect crystal": "TaN (rock salt), Fm-3m (225)", "series": ["The residual resistivity of TaN (rock salt) with C on sites of N", "The residual resistivity of TaN (rock salt) with defects, about 3 for each 100 of all the crystal's sites", "The residual resistivity of nitrides with C on sites of N, about 3 for each 100 of all the crystal's sites"], "method": "The Kubo–Greenwood formula, summed by our own script on the levels and velocities of plane-wave PAW DFT in VASP 6.6.1, in r²SCAN, PBEsol and LDA, all on structures that PBEsol relaxed at 520 eV on 2×2×2 k-points. Each method has one self-consistent run on each cell, on 8 other inequivalent k-points, at 400 eV, with a Gaussian smearing of 0.1 eV and the PBE PAW datasets C, N and Ta. The runs have no spin, and no moments were tried. A periodic cell conducts perfectly by itself, so each one's conductivity, as a mean over directions, was summed with an added scattering rate η of 0.1 to 0.5 eV (a Lorentzian's half width), and fitted to 1/(ρ + aη) + cη. The result is the cells' mean ρ, and the extrapolation is our own. The atoms are at rest, so it leaves out phonons, as well as grain boundaries, surfaces, spin–orbit coupling and localisation beyond the cell.", "structures found by": "Three supercells of different shapes each had 104 Ta and 104 N sites. In each, 6 random N atoms were replaced by C. Each cell was shaken and relaxed on the learned potential PET-MAD, and PBEsol then relaxed its atoms and its cell. The disorder is frozen in, and wasn't annealed. We didn't calculate whether the crystal would hold so much, or would hold it in this form, so a real film may instead have other defects, clusters or a second phase.", "our tests": "We compared about 680 of our results with about 3 defects for each 100 sites, in PBEsol, with the dilute limit by another method and program, which they needn't match exactly. In hosts with ample carriers, about 530 defects with no spin gave a median of 0.99 times that limit, with four fifths between 0.78 and 1.22 times, and all between 0.3 and 2.5. Another 70 weak scatterers, whose limit is under 5 µΩ·cm, gave 0.8 to 2.3 times, and 34 that were run with spin 0.2 to 1.9. In semimetals and other hosts with few carriers, 46 gave 0.1 to 3.3 times. That leaves out the cases that we call unresolved and ten whose guests lay in another place, and no larger amount was compared. The functionals share these errors, so their spread is no bound on them.", "lab check": "This method narrowly passed its lab check on crystals. r²SCAN (or PBEsol, for three with moments) was off by a factor of 1.32 on average, where our limit for passing is 1.35, against the measured residual resistivities of 21 crystals with 2 to 26% of vacancies or solutes. It gave 0.6 to 1.3 times the measured value, but 3.5 times for one nitride whose perfect crystal is unstable. It put in the right order all ten pairs that differ only in amount, and whose measured values differ by over 20%. None had interstitials or exchanged atoms, and none was of NiAl, TiN, Ru, Mo, Rh or Ir.", "doubts": ["Some of these results are doubtful; see the notes after them."], "results": {"r²SCAN": {"the residual resistivity, in µΩ·cm": null, "what the fit gave, which isn't to be taken as the resistivity, µΩ·cm": 20.1, "the same for the perfect crystal, which should give zero, µΩ·cm": 15.5, "states at the Fermi level, per eV and atom": 0.27, "the perfect crystal's states there": 0.33}, "PBEsol": {"the residual resistivity, in µΩ·cm": null, "what the fit gave, which isn't to be taken as the resistivity, µΩ·cm": 18.3, "the same for the perfect crystal, which should give zero, µΩ·cm": 13.6, "states at the Fermi level, per eV and atom": 0.28, "the perfect crystal's states there": 0.34}, "LDA": {"the residual resistivity, in µΩ·cm": null, "what the fit gave, which isn't to be taken as the resistivity, µΩ·cm": 18.2, "the same for the perfect crystal, which should give zero, µΩ·cm": 13.5, "states at the Fermi level, per eV and atom": 0.28, "the perfect crystal's states there": 0.34}}, "each element's rough share of the states at the Fermi level within the atoms' spheres, in r²SCAN, %": {"Ta": 87, "N": 12, "C": 1}, "the relaxed cells, in PBEsol": {"density, g/cm³": 15.4, "the perfect crystal's density, g/cm³": 15.4, "swelling over the perfect crystal with as many sites, % by volume (unsure by 0.5 points or more)": 0.4, "the largest principal strain of any cell against the perfect crystal, at equal volumes, % (unsure by up to 2 points)": 2.2, "rms move of the atoms from their sites, Å": 0.15, "shortest and typical distance from an atom of the first element to the nearest of the second, Å": {"C–C": [3.06, 3.95], "C–N": [2.9, 2.95], "C–Ta": [2.13, 2.15], "N–N": [2.79, 2.88], "N–Ta": [2.12, 2.18], "Ta–Ta": [2.78, 2.86]}}, "the first cell": {"vectors, Å": [[10.856, 6.671, -0.031], [-6.516, 8.929, -6.527], [-4.375, 6.673, 10.876]], "atoms, Å": [["C", -4.37, 8.91, -2.2], ["C", -2.2, 4.41, 4.36], ["C", -0.02, 6.69, 4.35], ["C", 0.0, 15.48, 0.01], ["C", 2.16, 13.42, 4.31], ["C", -2.15, 6.58, -2.2], ["N", -2.18, 4.45, -0.05], ["N", -4.37, 10.99, -4.31], ["N", 4.35, 4.6, 2.19], ["N", 6.5, 6.52, 2.19], ["N", 8.6, 9.07, 2.19], ["N", 0.0, 4.53, 2.18], ["N", 2.13, 10.99, -2.17], ["N", 4.31, 13.54, -2.27], ["N", -0.05, 6.49, 0.03], ["N", 2.2, 9.03, -0.05], ["N", 4.36, 10.99, 0.03], ["N", -4.41, 6.88, 0.01], ["N", 2.22, 6.49, 2.17], ["N", 4.28, 9.06, 2.1], ["N", 6.44, 10.98, 2.18], ["N", -2.15, 6.77, 2.16], ["N", -4.35, 13.4, -2.22], ["N", 4.33, 6.49, 4.38], ["N", 6.52, 9.02, 4.29], ["N", -2.13, 10.97, -2.29], ["N", -0.02, 13.5, -2.27], ["N", 2.14, 15.49, -2.2], ["N", -6.45, 11.26, -2.28], ["N", -2.18, 8.95, 0.01], ["N", 0.0, 10.99, 0.05], ["N", 2.15, 13.51, -0.07], ["N", 4.31, 15.45, 0.02], ["N", -4.38, 11.3, 0.06], ["N", -0.01, 9.01, 2.09], ["N", 2.1, 10.96, 2.12], ["N", 4.34, 13.51, 2.09], ["N", -4.33, 8.78, 2.18], ["N", 2.16, 8.95, 4.37], ["N", 4.32, 10.96, 4.38], ["N", -4.36, 6.84, 4.3], ["N", -4.35, 15.72, 0.0], ["N", 4.3, 9.0, 6.47], ["N", 6.49, 10.98, 6.53], ["N", -2.19, 6.85, 6.51], ["N", -2.23, 13.46, 0.02], ["N", 2.12, 17.97, -0.02], ["N", -6.57, 13.25, 0.04], ["N", -2.24, 11.08, 2.0], ["N", 0.01, 13.47, 2.11], ["N", 2.17, 15.44, 2.17], ["N", -6.55, 11.32, 2.09], ["N", -2.2, 8.89, 4.44], ["N", -0.01, 11.04, 4.44], ["N", 4.31, 15.44, 4.37], ["N", -4.36, 11.33, 4.37], ["N", -0.05, 8.81, 6.5], ["N", 2.13, 11.1, 6.41], ["N", 4.35, 13.49, 6.45], ["N", -4.34, 8.74, 6.52], ["N", -6.57, 15.8, 2.14], ["N", -4.32, 17.72, 2.26], ["N", 4.29, 10.94, 8.74], ["N", -4.36, 6.83, 8.66], ["N", -4.34, 13.24, 2.2], ["N", -2.2, 15.42, 2.15], ["N", 0.01, 17.96, 2.12], ["N", -8.71, 13.24, 2.21], ["N", -2.18, 13.33, 4.4], ["N", -0.1, 15.39, 4.36], ["N", 2.19, 17.94, 4.31], ["N", -6.51, 13.21, 4.35], ["N", -2.22, 11.31, 6.42], ["N", -0.03, 13.31, 6.52], ["N", 2.23, 15.43, 6.49], ["N", -6.55, 11.27, 6.42], ["N", -2.18, 8.78, 8.76], ["N", -0.04, 11.34, 8.76], ["N", 2.18, 13.28, 8.72], ["N", 4.28, 15.42, 8.71], ["N", 0.04, 4.61, -2.17], ["N", -6.55, 17.68, 4.33], ["N", 6.52, 4.64, -0.09], ["N", 8.68, 6.69, -0.06], ["N", 0.07, 1.99, -0.08], ["N", -4.46, 15.8, 4.33], ["N", -2.18, 17.8, 4.35], ["N", 0.03, 19.81, 4.27], ["N", -8.73, 15.75, 4.31], ["N", -4.39, 13.22, 6.56], ["N", -2.15, 15.78, 6.47], ["N", -0.02, 17.82, 6.51], ["N", -4.39, 6.51, -4.33], ["N", 2.22, 6.54, -2.14], ["N", 4.25, 9.12, -2.19], ["N", 6.48, 11.09, -2.19], ["N", 2.15, 4.59, -0.08], ["N", 4.31, 6.55, 0.04], ["N", 6.58, 9.09, -0.07], ["N", -2.15, 9.04, -4.4], ["N", 0.02, 11.0, -4.3], ["N", 2.1, 13.59, -4.34], ["N", 4.31, 15.64, -4.38], ["N", -0.04, 9.07, -2.24], ["Ta", 6.43, 8.86, -2.23], ["Ta", -0.02, 22.08, 4.28], ["Ta", 2.18, 2.36, 0.06], ["Ta", 4.32, 4.34, 0.01], ["Ta", 6.49, 6.83, 0.03], ["Ta", 8.78, 8.92, 0.03], ["Ta", 0.04, 8.8, -4.41], ["Ta", 2.2, 11.32, -4.33], ["Ta", 4.27, 13.39, -4.46], ["Ta", -2.15, 4.4, -2.26], ["Ta", 0.01, 6.81, -2.12], ["Ta", 2.11, 8.77, -2.26], ["Ta", 4.28, 11.3, -2.14], ["Ta", -0.02, 4.28, -0.01], ["Ta", 2.12, 6.8, 0.02], ["Ta", 4.4, 8.8, -0.07], ["Ta", 6.52, 11.29, 0.02], ["Ta", -0.05, 2.28, 2.06], ["Ta", 2.21, 4.29, 2.08], ["Ta", 4.37, 6.82, 2.22], ["Ta", 6.43, 8.78, 2.09], ["Ta", -4.35, 8.78, -4.37], ["Ta", -2.17, 11.27, -4.4], ["Ta", -0.02, 13.24, -4.45], ["Ta", 2.13, 15.79, -4.38], ["Ta", -4.33, 6.7, -2.15], ["Ta", -2.22, 8.78, -2.21], ["Ta", -0.01, 11.27, -2.13], ["Ta", 2.15, 13.24, -2.23], ["Ta", 4.35, 15.74, -2.14], ["Ta", -2.24, 6.68, -0.06], ["Ta", 0.02, 8.77, -0.08], ["Ta", 2.19, 11.26, -0.01], ["Ta", 4.31, 13.23, -0.1], ["Ta", -2.24, 4.57, 2.2], ["Ta", 0.06, 6.77, 2.2], ["Ta", 2.13, 8.74, 2.13], ["Ta", 4.28, 11.26, 2.21], ["Ta", -0.04, 4.52, 4.39], ["Ta", 2.14, 6.73, 4.33], ["Ta", 4.34, 8.75, 4.27], ["Ta", 6.51, 11.24, 4.36], ["Ta", -4.28, 11.12, -2.12], ["Ta", -2.19, 13.21, -2.17], ["Ta", -0.03, 15.71, -2.15], ["Ta", 2.22, 17.8, -2.19], ["Ta", -4.4, 9.07, -0.03], ["Ta", -2.18, 11.23, -0.15], ["Ta", -0.03, 13.29, -0.08], ["Ta", 2.13, 15.73, 0.0], ["Ta", -4.35, 6.55, 2.14], ["Ta", -2.16, 8.95, 2.25], ["Ta", -0.07, 11.22, 2.24], ["Ta", 2.17, 13.22, 2.14], ["Ta", 4.35, 15.72, 2.19], ["Ta", -2.17, 6.62, 4.34], ["Ta", -0.02, 8.85, 4.28], ["Ta", 2.16, 11.21, 4.25], ["Ta", 4.31, 13.22, 4.28], ["Ta", -2.2, 4.59, 6.54], ["Ta", -0.01, 6.58, 6.49], ["Ta", 2.12, 8.98, 6.62], ["Ta", 4.33, 11.24, 6.58], ["Ta", -6.56, 11.03, -0.09], ["Ta", -4.41, 13.51, 0.01], ["Ta", -2.13, 15.69, 0.01], ["Ta", -0.05, 17.7, -0.06], ["Ta", -4.41, 11.02, 2.22], ["Ta", -2.14, 13.23, 2.21], ["Ta", -0.01, 15.7, 2.18], ["Ta", 2.16, 17.69, 2.13], ["Ta", -4.37, 9.06, 4.36], ["Ta", -2.2, 11.11, 4.22], ["Ta", 0.02, 13.23, 4.27], ["Ta", 2.1, 15.63, 4.35], ["Ta", -4.36, 6.53, 6.47], ["Ta", -2.21, 9.08, 6.61], ["Ta", -0.06, 11.05, 6.61], ["Ta", 2.17, 13.26, 6.48], ["Ta", 4.37, 15.72, 6.55], ["Ta", -2.21, 6.55, 8.68], ["Ta", 0.03, 9.06, 8.71], ["Ta", 2.11, 11.05, 8.61], ["Ta", 4.35, 13.2, 8.62], ["Ta", -6.51, 13.52, 2.21], ["Ta", -4.4, 15.49, 2.18], ["Ta", -2.15, 17.66, 2.14], ["Ta", -0.06, 20.17, 2.17], ["Ta", -6.51, 11.0, 4.27], ["Ta", -4.35, 13.54, 4.39], ["Ta", -2.3, 15.55, 4.31], ["Ta", 0.03, 17.62, 4.3], ["Ta", -4.39, 11.01, 6.53], ["Ta", -2.22, 13.52, 6.59], ["Ta", 0.05, 15.57, 6.53], ["Ta", 2.15, 17.65, 6.48], ["Ta", -4.38, 9.04, 8.68], ["Ta", -2.18, 11.02, 8.61], ["Ta", 0.02, 13.53, 8.74], ["Ta", -8.68, 13.49, 4.39], ["Ta", -6.59, 15.46, 4.28], ["Ta", -4.39, 18.0, 4.42], ["Ta", -2.16, 20.05, 4.38], ["Ta", -6.58, 13.47, 6.55]]}, "notes_on_the_results": {"doubts": ["This method couldn't resolve the resistivity, so none is given. The perfect crystal should give zero, but on average over the functionals it gives over half as much as these cells, as the fit can take low transitions between a crystal's own bands for scattering. A distorted host may truly scatter too.", "Even with no defects, the shaken crystal's atoms ended 0.14 Å (rms) from the sites that another functional gave, so the host is unstable, or its structure depends on the functional. Its own distortion is in these values and in the perfect crystal's.", "In a test in PBEsol, a small cell of this perfect crystal distorted by itself, so part of the value may come from the host's own distortion. "]}, "run_times": ["relaxations with the learned potential PET-MAD, and not DFT, 4 runs (208 atoms): 71 to 127 s each on 4 vCPUs (AMD EPYC).", "PBEsol relaxation, in VASP, 8 runs (208 atoms): 688 to 6,044 s each on 32 vCPUs (AMD EPYC, Intel Xeon).", "r²SCAN single point with optical matrix elements, in VASP, 6 runs (208 atoms): 1,016 to 1,878 s each on 32 vCPUs (AMD EPYC, Intel Xeon).", "PBEsol single point with optical matrix elements, in VASP, 6 runs (208 atoms): 845 to 1,244 s each on 32 vCPUs (AMD EPYC, Intel Xeon).", "LDA single point with optical matrix elements, in VASP, 6 runs (208 atoms): 778 to 1,473 s each on 32 vCPUs (AMD EPYC, Intel Xeon)."]}